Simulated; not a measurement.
{"property": "adsorption energy beyond DFT", "adsorbate": "MoO2Cl2", "adsorbate_name": "dichlorodioxomolybdenum", "adsorbate_formula": "Cl2MoO2", "surface": "bare monoclinic ZrO₂(-111)", "series": ["Adsorption of compounds of Mo on bare monoclinic ZrO₂(-111), changing the ligands", "Adsorption of MoO2Cl2 on bare oxides, changing the oxide", "Adsorption of MoO2Cl2 on monoclinic ZrO₂(-111), changing how the surface is ended"], "definition": "The energy of the slab with one adsorbate, less those of the relaxed clean slab and the free adsorbate, so that a negative one means binding. It has no zero-point, thermal or spin–orbit term.", "slab": "The slab was cut from the bulk crystal, with 3 trilayers, of which the lowest is held. Its back is bare and relaxed. Its cell has 72 O and 36 Zr, and one adsorbate on one side, which is 0.75 per nm².", "structures": "A value beyond DFT is from single points on r²SCAN+rVV10's lattice and structures, and not at its own minimum. The structure with the adsorbate is the lowest found in which it stays whole, from poses that learned potentials proposed. Its Mo is bonded to 2 O of the surface; 1 of its O is bonded to 1 Zr of the surface; 2 of its Cl are each bonded to 1 Zr of the surface.", "methods": {"RPA": "Exact exchange and the RPA's correlation on PBEsol's orbitals, with PAW, cutoffs of 570 eV for the orbitals and 200 eV for the response, and the DFT code's own corrections for that cutoff and for the mesh. It takes the whole slab, without spin, in a cell 22 Å high, with the Γ point, and the free adsorbate in a box. rSE adds renormalised single excitations.", "the functionals": "Plane-wave PAW DFT, with a dipole correction and Gaussian smearing of 0.01 eV, extrapolated to none. r²SCAN+rVV10 relaxed the slabs at a cutoff of 570 eV with the Γ point. rev-vdW-DF2, RPBE-D3, HSE06-D3 and ωB97M-V are self-consistent single points on those structures, at 510 eV (570 for ωB97M-V). D3 is the dftd3 library's, with zero damping for RPBE and Becke–Johnson damping for HSE06. The free adsorbate is in a box, at Γ. The DFT code's cutoffs are the middle of a smooth edge, and its single points have its search for lower electronic states. The slab's runs have no spin, and that with the adsorbate was tested for a magnetic state."}, "known_errors": {"beyond DFT": "This sort of face and adsorbate is unchecked against measurements. Against 13 measured energies of small molecules on bare TiO₂, RPA+rSE erred by 0.23 eV (29%) on average, nearly all by binding too strongly, which missed our marks; RPA erred by 0.06 eV (8%) on average, which met our marks; r²SCAN+rVV10 erred by 0.14 eV (18%) in the same cases. rSE can overshoot in bonds to a metal with an empty d shell. In 76 adsorptions on covalent faces, mostly weak ones (with a median of 0.4 eV), correcting a cluster to CCSD(T) moved RPA+rSE by 0.03 eV (6%) on average, and the RPA alone lay 0.09 eV (17%) from the result. In tests of convergence alone, a finer mesh or a higher response cutoff moved the RPA by 0.01 eV (1%) on average.", "the functionals": "Against 25 measured energies of small molecules on bare MgO, TiO₂ and ZnO, r²SCAN+rVV10 passed our check. It missed them by 0.12 eV on average (20% of their mean), always binding too strongly, and changes between like cases by 0.08 eV (23%). The other methods' errors in the energies were 9% in rev-vdW-DF2, 17% in RPBE-D3, 24% in HSE06-D3 and 19% in ωB97M-V. None of those adsorbates had Cl or Mo, so this case counts as unchecked. In 76 adsorptions of molecules on silicon and, less often, its oxide and nitride, mostly weak ones, the mean differences from our values corrected to CCSD(T) were 8% (0.05 eV) for r²SCAN+rVV10, 10% for rev-vdW-DF2, 12% for ωB97M-V, 15% for RPBE-D3 and 17% for HSE06-D3. In 70 random cases, two searches that were at least as thorough as this one differed by over 0.05 eV in five (by up to 1.2 eV, or about 50%), and in a sixth only one of them found a minimum with the molecule whole. So a lower structure is missed in a few per cent or more. In 25 cases, 1.3 to 2 times the area moved the energy by 0.02 eV on average (1%), and 0.19 at most. In 27 cases on nine crystalline faces, a slab half as thick again moved it by 0.01 eV on average (1%) and 0.08 at most, but on rutile TiO₂(110) the thickness moved it by up to 0.3 eV (12%)."}, "notes": ["In r²SCAN+rVV10 the search also met a lower product of a reaction, so the whole adsorbate is at best metastable."], "adsorption_energy_eV": {"RPA+rSE": -3.13, "RPA": -2.73, "r²SCAN+rVV10": -2.96, "rev-vdW-DF2": -2.47, "RPBE-D3": -2.1, "HSE06-D3": -3.12, "ωB97M-V": -3.05}, "agreement": "All the methods agree on the sign.", "parts_of_RPA+rSE_eV": {"without_correlation": -1.13, "RPA_correlation": -1.6, "single_excitations": -0.4}, "structure": {"about": "In Å, from the slab's nearest atom, with z along the outward normal.", "cell_ang": [[11.97, 0.0, 0.0], [-4.981, 11.115, 0.0], [0.0, 0.0, 30.0]], "adsorbate": ["Mo 0.02 1.51 1.09", "O 0.42 1.03 2.64", "O 1.44 2.42 0.56", "Cl -1.08 3.71 1.41", "Cl -2.39 0.77 1.42"], "nearest_atoms_of_the_slab": ["O 0.00 0.00 0.00", "Zr 1.46 2.86 -1.55", "O -0.58 2.23 -1.13", "O 3.51 2.44 -0.97", "Zr -2.02 0.66 -1.15", "Zr -1.76 4.12 -1.26", "O -3.01 2.55 -0.83", "O -3.02 -1.28 -0.80", "O 1.83 0.85 -2.13", "O 0.27 4.63 -1.43", "O -2.36 6.22 -0.72", "Zr 3.92 0.41 -1.37", "O 2.63 4.45 -2.33"]}, "run_times": ["the RPA on PBEsol's orbitals, in the DFT code (113 atoms): 66 s on one H200.", "the RPA on PBEsol's orbitals, in the DFT code (108 atoms): 62 s on one H100.", "the RPA on PBEsol's orbitals, for the free adsorbate, in the DFT code (5 atoms): 26 s on one H200."]}